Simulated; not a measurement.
{"formula": "NdAu2Ge2", "space_group": "I4/mmm", "property": "plasma frequency and Fermi velocity", "method": {"name": "r²SCAN", "program": "Our DFT code and BoltzTraP2 26.3.1", "known_error": "In our tests on 28 metals, its plasma frequencies missed the measured ones by 13% in the median and were mostly too high, most of all in the magnets Fe and FeSn, at 1.7 and 2.6 times the measured."}, "notes": ["BoltzTraP2 interpolated the bands from 444 irreducible k-points. The sums over the Fermi surface are at 300 K, without spin–orbit coupling. The plasma frequency is Drude's, unscreened. All electrons are taken to have one mean free path λ, which isn't calculated. Correlations that make electrons heavier are left out.", "The remaining notes are on the crystal's structure and ground state.", "Nd is calculated as trivalent, with its 4f electrons held in the core, so their moment and levels are left out. Its PAW file is pslibrary's, regenerated with an added f projector that was set by agreement with VASP.", "The ground state's values with spin–orbit coupling are our DFT code's without it, plus the changes that VASP finds in r²SCAN, since our DFT code can't add it with our PAW files that hold 4f electrons in the core."], "values": {"plasma_frequency_eV": 5.2, "rms_fermi_velocity_1e5_m_per_s": 9.29, "resistivity_times_mean_free_path_1e-16_ohm_m2": 17.2, "lowest_plasma_frequency_eV": 5.04, "highest_plasma_frequency_eV": 5.52, "resistivity_times_mean_free_path_along_best_axis_1e-16_ohm_m2": 15.0, "resistivity_times_mean_free_path_along_worst_axis_1e-16_ohm_m2": 18.5}, "structure": {"cell": {"a": 4.401, "c": 10.515}, "sites": [["Nd", "2a", 0, 0, 0], ["Au", "4d", 0, 0.5, 0.25], ["Ge", "4e", 0, 0, 0.3841]], "relaxed_in": "r²SCAN", "starting_structure": "a calculated one from the Materials Project"}, "ground_state": {"method": "r²SCAN", "program": "our DFT code", "energy_above_hull_meV_per_atom": 10, "magnetic_order_without_4f_moments": "none"}, "notes_on_the_results": {"notes": ["The plasma frequency is 5.04 eV in the ab plane and 5.52 along c, with a root mean square of 5.20. On their own k-mesh, these sums have 0.24 states per eV and atom at the Fermi level.", "The resistivity times λ is 18.5 × 10⁻¹⁶ Ω m² in the ab plane and 15.0 along c, with a harmonic mean of 17.2."]}, "run_times": {"this_property": ["Our DFT code, r²SCAN single point with band energies, 4 runs (5 atoms, 512 k-points): from 11 s (bands at 180 k-points) to 19 s (bands at 320 k-points) on 4 vCPUs (AMD EPYC), summing to 57 s.", "Our DFT code, r²SCAN single point with band energies (5 atoms, 512 k-points, bands at 444 k-points): 10 s on 16 vCPUs (AMD EPYC).", "BoltzTraP2, band interpolation and Boltzmann transport, 3 runs (5 atoms, 3 bands): from 10 s (444 irreducible k-points) to 13 s (180 irreducible k-points) on 4 vCPUs (AMD EPYC), summing to 36 s.", "Together these used 8.9 vCPU-minutes."]}}